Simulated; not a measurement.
{"formula": "FeNb4S8", "space_group": "P6_3/mmc", "property": "magnetic ground state among collinear orders", "method": {"name": "r²SCAN", "program": "dft", "known_error": "On metals of V to Ni other than oxides and halides in our tests, it told rightly whether a magnet has a net moment or is an antiferromagnet in 82 of 96, made strong magnets' net moments 14% too large on average, and gave moments to 13 of 22 that have no magnetic order. Its competing phases and elements may have used one too. Put on one zero, their energies agreed within 0.13 meV per atom in nine of ten, but about one magnetic run in fifty ended in another state."}, "notes": ["The moments are spins alone, and a site's is that within a sphere whose radius is about 0.4 of its atom's shortest bond.", "A label such as S2 counts that element's sites, in the structure's order.", "Without a U, r²SCAN can turn an insulating sulfide or selenide with moments into a metal, as r²SCAN did GaV₄S₈ in our tests, though most such metals had no gap in HSE06 either.", "r²SCAN can give a metal moments that are too large, or that the real one lacks, and can choose the wrong order."], "caution": "Some of these results are doubtful; see the notes after them.", "structure": {"cell": {"a": 6.707, "c": 12.121}, "sites": [["Fe", "2a", 0, 0, 0], ["Nb", "2b", 0, 0, 0.25], ["Nb", "6h", 0.4946, 0.9892, 0.25], ["S", "4f", "1/3", "2/3", 0.1196], ["S", "12k", 0.1676, 0.3352, 0.6221]], "relaxed_in": "r²SCAN", "starting_structure": "a calculated one from the Materials Project"}, "values": {"magnetic_order": "antiferromagnetic", "kind_of_order_is_decided_in_this_method": true, "net_moment_μB_per_formula_unit": 0.0, "site_moments_μB": {"Fe": [3.5, -3.5], "S2": [0.06, -0.06]}, "list_of_orders": [{"order": "spins opposed in half of the Fe–Fe pairs at 6.06 Å and 1/3 at 6.71 Å", "energy_meV_per_magnetic_atom": -4.1}, {"order": "spins opposed in all of the Fe–Fe pairs at 6.06 Å and none at 6.71 Å", "energy_meV_per_magnetic_atom": -1.4}, {"order": "the ground state's order (spins opposed in all of the Fe–Fe pairs at 6.06 Å and 2/3 at 6.71 Å)", "energy_meV_per_magnetic_atom": -0.4}, {"order": "parallel spins", "energy_meV_per_magnetic_atom": 0}]}, "ground_state": {"method": "r²SCAN", "program": "dft", "energy_above_hull_meV_per_atom": 0}, "notes_on_the_results": {"notes": ["By their coarse meshes of k-points, the list's energies can be several meV off.", "Learned potentials relaxed some other structures of this formula and put them higher, and DFT didn't calculate them, so one may still be lower.", "Spins are opposed in all of the Fe–Fe pairs at 6.06 Å and in 2/3 at 6.71 Å. The spins form alternating (102) layers, 4.2 Å apart. With its spins parallel, the net moment is 4.08 μB per formula unit, which counts the spin outside the spheres too.", "This is the lowest state found from ten collinear starts. The list's distances and energies, per Fe, are from rougher runs with fewer k-points, on the structure relaxed from parallel spins. With the two compared states relaxed and with the full k-points, this state lies 7.7 meV per Fe below parallel spins. The order that is lowest in the list ends 1.0 meV per Fe above this one. The list leaves out further states, from +0.4 up."]}}